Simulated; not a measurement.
{"material": "amorphous Si₆₅Ge₂₄Zr₁₁ oxide", "family": "silicate glasses and oxynitrides", "design": {"base": "Si", "second": "Zr", "second_percent": 11, "third": "Ge", "third_percent": 24, "fourth": null, "fourth_percent": 0, "nitrogen": 0}, "nominal_atomic_percent": {"Ge": 8.0, "O": 66.67, "Si": 21.67, "Zr": 3.67}, "method": "One cell of this glass, which learned potentials quenched from the melt and DFT then relaxed. One cell's values scatter about the glass's. Springs kept the hot anions from pairing. So fast a quench leaves more disorder than a real glass has, and the composition may really crystallise or unmix. VASP then calculated the cells in r²SCAN+rVV10 at one k-point, without spin. A cell counts as relaxed if no force is over 0.15 eV/Å. A learned potential proposes how the ions follow a strain or a field, and directions in which it slides are pinned. That can leave one cell's modulus a fifth too high. The moduli are Voigt's averages, an upper bound. Neighbours are counted within 1.32 times the cation's usual distance to its three nearest anions, and their means are over the cations. The mean bond length averages each kind of bond's median. The formation energy is from the elements' crystals and molecules, whose runs had their own cutoff and k-meshes, with no correction. The electrons' responses are plain r²SCAN's. The spectrum is of independent electrons on a finer mesh, with the empty bands raised by HSE06's shift. Tauc's line is fitted where α is 30,000 to 200,000 per cm, and no gap is given where it ends well below the cells' lowest transitions. The index is at 633 nm, from ε∞ in a finite field, with that spectrum's dispersion.", "check_against_measurements": {"summary": "Against measurements on dense films and bulk glasses of oxides and oxynitrides, this method's mean error, and its root-mean-square error in a change, were: density 1% low and 5% (45 cases); Young's modulus 18% low and 21% (29 cases); index 1% high and 3% (34 cases); dielectric constant κ 3% low and 37% (76 cases); Tauc gap 13% low and 23% (31 cases, and 1 with no value). Over amorphous materials of all sorts, they were 1% high and 2% for 50 bond lengths, and 1% high and 13% for 53 coordination numbers. No formation energy or thermal conductivity was compared.", "properties": {"density": {"bar": "met", "least_change_taken_as_resolved": "12%"}, "Young's modulus": {"bar": "missed, with an error in a change of 21% (23% among films), against a bar of 11% and 64% for predicting no change", "least_change_taken_as_resolved": "26%"}, "refractive index": {"bar": "missed, with an error in a change of 4.1% among films, against a bar of 3.5% and 19% for predicting no change", "least_change_taken_as_resolved": "7%"}, "dielectric constant κ": {"bar": "missed, with an error in a change of 37% (45% among films), against a bar of 15% and 90% for predicting no change", "least_change_taken_as_resolved": "57%"}, "Tauc gap": {"bar": "missed, with an error in a change of 23%, against a bar of 9% and 39% for predicting no change", "least_change_taken_as_resolved": "26%"}, "mean bond length": {"bar": "missed, with an error in a change of 2.7% among films, against a bar of 2% and 22% for predicting no change", "least_change_taken_as_resolved": "4%"}, "mean coordination number": {"bar": "missed, with an error in a change of 13% (15% among films), against a bar of 10% and 69% for predicting no change", "least_change_taken_as_resolved": "17%"}}}, "atoms_in_the_cell": {"Ge": 8, "O": 66, "Si": 21, "Zr": 4}, "density_g_per_cm3": 3.15, "youngs_modulus_gpa": 79.045, "mean_coordination": 4.212, "mean_bond_length_angstrom": 1.719, "formation_energy_ev_per_atom": -2.726, "static_dielectric_constant": 5.679, "refractive_index": 1.621, "tauc_gap_ev": 6.057, "bulk_modulus_gpa": 59.467, "shear_modulus_gpa": 30.914, "electronic_dielectric_constant": 2.585, "hse06_gap_between_levels_at_gamma_ev": 5.839, "failures": [], "structure_from_the_learned_potential": {"cubic_cell_side_angstrom": 11.155, "positions_angstrom": {"Ge": [[2.551, 4.007, 3.064], [6.535, 0.279, 9.52], [4.992, 1.307, 0.895], [0.544, 10.725, 10.039], [2.9, 10.103, 1.206], [6.183, 3.427, 8.755], [10.824, 2.97, 3.245], [10.74, 6.509, 8.142]], "O": [[9.941, 0.232, 6.358], [10.413, 7.73, 1.244], [6.636, 9.464, 9.48], [9.533, 5.415, 0.449], [10.16, 7.089, 9.693], [8.263, 0.208, 9.861], [3.003, 10.805, 6.811], [7.342, 4.275, 1.126], [4.43, 2.747, 0.083], [5.047, 7.37, 10.128], [4.623, 0.313, 4.253], [6.573, 2.072, 9.708], [0.229, 1.235, 10.513], [8.261, 9.834, 3.558], [0.811, 10.643, 8.338], [1.321, 9.244, 5.161], [8.189, 9.366, 0.708], [8.089, 4.522, 5.36], [3.779, 7.223, 5.636], [1.657, 9.968, 11.146], [0.971, 3.969, 3.803], [5.587, 11.139, 11.005], [2.463, 7.433, 9.703], [9.477, 3.919, 2.673], [2.444, 4.052, 1.346], [5.486, 0.239, 8.073], [0.887, 6.018, 0.025], [10.269, 9.765, 10.262], [6.209, 1.395, 2.132], [7.152, 7.066, 8.702], [5.685, 8.557, 7.078], [5.464, 4.006, 5.404], [3.131, 4.915, 10.224], [10.201, 8.214, 4.534], [9.775, 2.937, 6.797], [2.9, 0.945, 8.771], [3.198, 5.494, 3.716], [9.607, 5.501, 7.303], [6.486, 5.261, 3.328], [2.514, 9.485, 2.777], [1.261, 6.595, 5.19], [3.807, 9.562, 9.015], [9.591, 0.257, 1.014], [3.472, 0.558, 1.402], [3.956, 8.888, 0.42], [7.185, 0.09, 5.35], [5.788, 9.555, 2.288], [2.03, 0.533, 4.288], [5.989, 4.863, 9.778], [7.547, 3.89, 7.798], [4.823, 5.081, 1.226], [4.708, 3.325, 7.839], [6.345, 6.493, 5.606], [0.925, 1.621, 6.774], [3.502, 2.571, 3.351], [3.556, 2.17, 5.857], [3.034, 4.732, 6.196], [8.227, 9.08, 7.284], [9.422, 2.803, 0.286], [1.048, 5.59, 8.56], [11.086, 7.84, 7.043], [10.438, 1.897, 4.529], [0.098, 10.307, 3.082], [4.854, 6.204, 7.783], [0.22, 2.004, 1.895], [6.675, 6.909, 1.246]], "Si": [[3.437, 1.355, 4.452], [2.774, 6.008, 5.205], [6.332, 5.397, 1.726], [3.753, 4.186, 0.402], [10.564, 1.695, 6.134], [1.519, 10.211, 3.867], [8.991, 10.451, 10.964], [0.382, 7.94, 5.476], [8.94, 4.1, 1.135], [3.946, 10.943, 8.158], [6.973, 8.601, 8.131], [5.151, 7.149, 6.474], [1.805, 0.533, 7.573], [3.715, 8.343, 10.027], [10.452, 1.607, 0.632], [5.782, 6.298, 9.108], [1.889, 5.918, 9.917], [10.526, 6.619, 0.075], [4.194, 3.582, 6.333], [8.771, 4.206, 6.818], [6.612, 5.043, 4.909]], "Zr": [[9.835, 9.054, 2.627], [6.382, 11.054, 3.485], [6.241, 8.731, 0.617], [8.671, 10.097, 5.638]]}}, "structure_relaxed_by_dft": {"cubic_cell_side_angstrom": 11.096, "positions_angstrom": {"Ge": [[2.539, 4.001, 3.031], [6.536, 0.272, 9.472], [4.99, 1.314, 0.892], [0.573, 10.641, 9.967], [2.902, 10.053, 1.231], [6.123, 3.409, 8.737], [10.759, 2.94, 3.247], [10.658, 6.486, 8.085]], "O": [[9.901, 0.206, 6.369], [10.351, 7.668, 1.242], [6.638, 9.412, 9.436], [9.476, 5.338, 0.437], [10.057, 7.029, 9.639], [8.271, 0.209, 9.796], [3.025, 10.765, 6.753], [7.269, 4.213, 1.101], [4.405, 2.727, 0.039], [5.016, 7.341, 10.068], [4.599, 0.329, 4.25], [6.574, 2.062, 9.673], [0.247, 1.207, 10.45], [8.22, 9.811, 3.504], [0.848, 10.568, 8.27], [1.302, 9.25, 5.167], [8.165, 9.283, 0.684], [8.04, 4.458, 5.309], [3.751, 7.22, 5.606], [1.662, 9.888, 0.006], [0.97, 3.933, 3.803], [5.586, 11.069, 10.961], [2.435, 7.408, 9.615], [9.4, 3.872, 2.669], [2.388, 4.005, 1.31], [5.501, 0.254, 8.012], [0.878, 5.982, 0.006], [10.246, 9.657, 10.163], [6.204, 1.417, 2.135], [7.135, 7.005, 8.672], [5.676, 8.517, 7.053], [5.416, 3.987, 5.403], [3.108, 4.887, 10.132], [10.115, 8.246, 4.528], [9.682, 2.9, 6.825], [2.912, 0.965, 8.723], [3.166, 5.504, 3.672], [9.543, 5.494, 7.211], [6.427, 5.208, 3.301], [2.53, 9.439, 2.808], [1.227, 6.603, 5.139], [3.813, 9.544, 8.986], [9.597, 0.171, 1.012], [3.463, 0.574, 1.404], [3.935, 8.826, 0.437], [7.176, 0.045, 5.359], [5.753, 9.519, 2.29], [2.004, 0.584, 4.259], [5.934, 4.834, 9.776], [7.454, 3.94, 7.763], [4.751, 5.044, 1.229], [4.635, 3.317, 7.842], [6.321, 6.466, 5.56], [0.922, 1.636, 6.752], [3.53, 2.596, 3.328], [3.497, 2.185, 5.844], [2.983, 4.742, 6.162], [8.238, 8.987, 7.253], [9.35, 2.721, 0.302], [1.025, 5.559, 8.476], [11.015, 7.838, 7.021], [10.341, 1.886, 4.538], [0.113, 10.289, 3.048], [4.84, 6.156, 7.734], [0.232, 1.966, 1.907], [6.63, 6.857, 1.228]], "Si": [[3.421, 1.382, 4.431], [2.74, 6.014, 5.163], [6.271, 5.346, 1.702], [3.705, 4.152, 0.371], [10.491, 1.681, 6.143], [1.514, 10.192, 3.86], [8.977, 10.348, 10.869], [0.359, 7.948, 5.455], [8.866, 4.034, 1.127], [3.96, 10.907, 8.107], [6.972, 8.537, 8.095], [5.128, 7.119, 6.435], [1.825, 0.546, 7.521], [3.684, 8.312, 9.975], [10.419, 1.559, 0.639], [5.754, 6.255, 9.072], [1.868, 5.888, 9.83], [10.45, 6.559, 0.07], [4.138, 3.59, 6.33], [8.698, 4.185, 6.784], [6.567, 5.001, 4.877]], "Zr": [[9.774, 9.071, 2.544], [6.362, 11.012, 3.495], [6.201, 8.687, 0.621], [8.687, 9.987, 5.597]]}}, "run_times": ["melt and quench on the learned potential PET-MAD-S 1.6 (with VASP's single points, to correct its pressure), 6 runs (99 to 102 atoms): 7,019 to 9,919 s each on 4 vCPUs (AMD EPYC).", "r²SCAN+rVV10 relaxation in VASP, 6 runs (99 to 102 atoms): 550 to 1,541 s each on 16 vCPUs (AMD EPYC, Intel Xeon).", "r²SCAN response to a field in VASP, 4 runs (99 to 102 atoms): 1,474 to 3,152 s each on 16 vCPUs (AMD EPYC).", "r²SCAN+rVV10 force constants in VASP, 4 runs (99 to 102 atoms): 1,177 to 1,737 s each on 16 vCPUs (AMD EPYC).", "r²SCAN+rVV10 elastic constants in VASP, 6 runs (99 to 102 atoms): 1,809 to 3,466 s each on 16 vCPUs (AMD EPYC).", "HSE06 levels in VASP, 4 runs (99 to 102 atoms): 180 to 354 s each on 16 vCPUs (AMD EPYC).", "r²SCAN optical spectrum in VASP, 4 runs (99 to 102 atoms): 574 to 1,047 s each on 16 vCPUs (AMD EPYC, Intel Xeon).", "r²SCAN response to a field in VASP (again, by damped steps, as the Born charges had missed their sum rule) (99 atoms): 2,205 s on 16 vCPUs (AMD EPYC)."]}